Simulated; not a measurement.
{"formula": "Mg3CdTe4", "space_group": "P-4m2", "property": "point defect", "of": {"defect": "Cd on Te's site", "site_is_one_of": [["Te", "2g", 0, 0.5, 0.1243], ["Te", "2g", 0, 0.5, 0.6285]]}, "method": {"name": "DD-RSH-CAM supercell at one k-point, with the atoms held where r²SCAN+rVV10 left them after a search in PBEsol, and corrected for its size", "program": "VASP 6.6.1, with our DFT code for the band gap and the permittivities, and pydefect 0.10.1 for the correction", "known_error": "This sort of defect wasn't checked systematically, but donors' levels deeper than 0.1 eV were 0.4 eV from measured ones on average, and anion vacancies' 0.2 eV."}, "notes": ["Charges from +2 to −4 were calculated, in a supercell of 48 atoms whose images lie 10.2 Å apart. There, at one mean-value k-point, away from Γ, VASP relaxed 25 defect structures with PBEsol, and then, with r²SCAN+rVV10, the best at each charge that the defect held. A relaxation stops, often at its first step in the second functional, once it is predicted to gain under 4 meV more in the first or 8 meV in the second, and that gain is counted. One that runs out of steps may have up to 50 meV left. The size correction (after Kumagai and Oba) uses a static permittivity of 7.8 to 7.9 by axis.", "VASP then ran DD-RSH-CAM on seven of the defect's structures and on the perfect cell, with the atoms held. Those are the states that were stable in r²SCAN or might become so, and the hybrid hasn't tested any other charge. The valence-band top is the perfect cell's highest level, moved by r²SCAN's step from its k-point to the true top, and the gap of 3.4 eV is DD-RSH-CAM's by our DFT code. These values leave out spin–orbit coupling, which narrows the ground state's gap by 0.25 eV. DD-RSH-CAM's share of exact exchange falls from 100% at short range to 18% at long range, which is the inverse of the crystal's electronic permittivity, and is half way between at 0.4 Å.", "Only the nearest neighbours are listed, so longer bonds may be left out.", "The remaining notes are on the crystal's structure and ground state.", "The gap in r²SCAN+rVV10 is typically 20 to 30% too narrow, by our tests.", "With spin–orbit coupling a gap in r²SCAN+rVV10 is usually too narrow, so it needn't be nearer the real one than the gap without."], "caution": "Some of these results are doubtful; see the notes after them.", "values": {"host_band_gap_eV": 3.4, "stable_charges": [2, 1, 0, -1, -2], "transition_levels": [{"charges": "+2/+1", "above_valence_band_eV": 1.81, "below_conduction_band_eV": 1.59}, {"charges": "+1/0", "above_valence_band_eV": 1.86, "below_conduction_band_eV": 1.54}, {"charges": "0/-1", "above_valence_band_eV": 2.68, "below_conduction_band_eV": 0.72}, {"charges": "-1/-2", "above_valence_band_eV": 3.28, "below_conduction_band_eV": 0.12}]}, "structure": {"cell": {"a": 4.571, "c": 12.894}, "sites": [["Mg", "1a", 0, 0, 0], ["Mg", "2f", 0.5, 0.5, 0.2484], ["Cd", "1d", 0, 0, 0.5], ["Te", "2g", 0, 0.5, 0.1243], ["Te", "2g", 0, 0.5, 0.6285]], "relaxed_in": "r²SCAN+rVV10", "starting_structure": "a calculated one, made by putting other elements into a structure from the Materials Project or the Crystallography Open Database and relaxing it with the learned potential PET-OMat"}, "ground_state": {"method": "r²SCAN+rVV10", "program": "our DFT code", "energy_above_hull_meV_per_atom": 2, "magnetic_order": "none"}, "notes_on_the_results": {"notes": ["As the Fermi level rises through the gap, the defect's charge goes from +2 to +1, then 0, then −1, then −2. (+2/+1) lies 1.81 eV above the valence-band top and 1.59 eV below the conduction-band bottom. (+1/0) lies 1.86 eV above the valence-band top and 1.54 eV below the conduction-band bottom. (0/−1) lies 2.68 eV above the valence-band top and 0.72 eV below the conduction-band bottom. (−1/−2) lies 3.28 eV above the valence-band top and 0.12 eV below the conduction-band bottom.", "Counting from the valence-band top, the study from r²SCAN+rVV10's energies, in HSE06's gap of 2.8 eV, has (+2/+1) at 1.26 eV; (+1/0) at 1.38 eV; (0/−1) at 2.28 eV; (−1/−2) at 2.77 eV. That puts (+2/+1) 1.51 eV, (+1/0) 1.39 eV, (0/−1) 0.49 eV and (−1/−2) 0.01 eV below HSE06's conduction-band bottom.", "At a charge of −2, it has 2 Mg at 2.64 to 2.81 Å and 2 Cd at 2.72 to 2.82 Å, where Te had 2 Mg at 2.78 Å and 2 Cd at 2.82 Å, and lies 0.8 Å off the site, and one Cd atom has moved 1.8 Å off its site. At a charge of −1, with one unpaired electron and 61% of the atoms' spin on one Cd and two Mg, it has 2 Mg at 2.74 Å and 2 Cd at 2.90 to 2.97 Å, where Te had 2 Mg at 2.78 Å and 2 Cd at 2.82 Å, and lies 0.5 Å off the site, and one Cd atom has moved 1.4 Å off its site. At a charge of 0, it has 2 Mg at 2.84 to 2.93 Å and 2 Cd at 2.87 to 2.94 Å, where Te had 2 Mg at 2.78 Å and 2 Cd at 2.82 Å, and lies 0.3 Å off the site, and one Cd atom has moved 1.4 Å off its site. At a charge of +1, with one unpaired electron and 51% of the atoms' spin on two Cd and one Te, it has 2 Cd at 2.85 to 3.15 Å and 2 Mg at 3.04 Å, where Te had 2 Mg at 2.78 Å and 2 Cd at 2.82 Å, and lies 0.3 Å off the site. At a charge of +2, it has 1 Cd at 3.06 Å, 2 Mg at 3.10 Å and 3 Te at 3.39 to 3.53 Å, where Te had 2 Mg at 2.78 Å and 2 Cd at 2.82 Å (of which 1 Cd is now 4.90 Å away), and lies 1.5 Å off the site.", "It didn't settle on every site, so a lower one may have been missed. That near the conduction-band bottom, and at so high a charge, (−1/−2) may not lie in the gap at all, given the error of the correction for the cell's size.", "The charge +1 is stable by only 0.03 eV, which is within this method's error, so it may not be stable at all."]}, "run_times": {"this_property": ["Our DFT code, r²SCAN DFPT permittivity and Born charges with their ground state (8 atoms, 72 k-points, further k-points of its own for the field's response): 69 s on 4 vCPUs (AMD EPYC 9R45).", "Our DFT code, RPA@r²SCAN dielectric matrix at one q-point with its ground state (8 atoms, 4 k-points, 1,124 empty bands, 150 eV screening cutoff): 30 s on 16 vCPUs (AMD EPYC).", "Our DFT code, DD-RSH-CAM single point (8 atoms, 36 k-points): 33 s on 16 vCPUs (AMD EPYC).", "Our DFT code, DD-RSH-CAM's screened stand-in single point with band energies (8 atoms, 36 k-points, bands at 2 k-points): 48 s on 16 vCPUs (AMD EPYC).", "Our DFT code, r²SCAN single point, 2 runs (8 atoms): 7 s (32 k-points) and 13 s (128 k-points) on 4 vCPUs (Intel Xeon).", "Our DFT code, r²SCAN single point with band energies, 3 runs (8 atoms): from 9 s (32 k-points, bands at 3 k-points) to 15 s (147 k-points, bands at 4 k-points) on 4 vCPUs, summing to 38 s.", "Our DFT code, HSE06 single point with band energies (8 atoms, 36 k-points, bands at 2 k-points): 54 s on 16 vCPUs (AMD EPYC).", "Our DFT code, r²SCAN DFPT Γ-point phonons, permittivity and Born charges with their ground state (8 atoms, 72 k-points, further k-points of its own for the field's response): 49 s on 16 vCPUs (AMD EPYC).", "pydefect, finite-size charge corrections, 36 runs: 2 to 4 s each on 4 vCPUs, summing to 77 s.", "Its runs, timed or not, include those on the perfect crystal, and the semilocal search for the defect's structures."]}}